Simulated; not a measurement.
{"formula": "Ba3In2NpO9", "space_group": "P-3m1", "property": "magnetic ground state among collinear orders", "method": {"name": "r²SCAN+U (U = 1 eV on Np)", "program": "dft", "known_error": "Our tests don't give its error for the magnetic order of a compound of Np or Pu, and it can choose the wrong order, or give one to a crystal that really has none."}, "notes": ["The moments are spins alone, and a site's is that within a sphere whose radius is about 0.4 of its atom's shortest bond.", "A label such as O2 counts that element's sites, in the structure's order.", "The values with spin–orbit coupling rest on a further run, with no atom moved and the spins started along c. All the others leave it out. A small change in an actinide's spin doesn't show that the coupling matters little.", "The moments on neptunium are the spins alone, without the orbital moment, which opposes the spin and is usually as large or larger. The real moments on neptunium, and their order, may be quite different, or they may vanish.", "With spin–orbit coupling a gap in r²SCAN+U is usually too narrow, so it needn't be nearer the real one than the gap without.", "The nearest spins form triangles, whose three spins can't all be opposed. So a non-collinear order, which this search leaves out, may be lower."], "caution": "Some of these results are doubtful; see the notes after them.", "values": {"magnetic_order": "antiferromagnetic", "kind_of_order_is_decided_in_this_method": true, "net_moment_μB_per_formula_unit": 0.0, "site_moments_μB": {"Np": [1.05, -1.05], "O2": [0.04, -0.04]}, "with_spin_orbit": {"sizes_of_spin_moments_μB": {"Np": 0.97}}, "without_it_on_the_same_k_points": {"sizes_of_spin_moments_μB": {"Np": 1.05}}, "list_of_orders": [{"order": "the ground state's order (spins opposed in 2/3 of the Np–Np pairs at 6.00 Å and none at 7.38 Å)", "energy_meV_per_magnetic_atom": -2.0}, {"order": "spins opposed in 2/3 of the Np–Np pairs at 6.00 Å and all at 7.38 Å", "energy_meV_per_magnetic_atom": -1.9}, {"order": "spins opposed in none of the Np–Np pairs at 6.00 Å and all at 7.38 Å", "energy_meV_per_magnetic_atom": -0.4}, {"order": "parallel spins", "energy_meV_per_magnetic_atom": 0}]}, "structure": {"cell": {"a": 6.002, "c": 7.383}, "sites": [["Ba", "1a", 0, 0, 0], ["Ba", "2d", "1/3", "2/3", 0.3053], ["In", "2d", "1/3", "2/3", 0.8389], ["Np", "1b", 0, 0, 0.5], ["O", "3e", 0.5, 0, 0], ["O", "6i", 0.1621, 0.8379, 0.6611]], "relaxed_in": "r²SCAN+U (U = 1 eV on Np)", "starting_structure": "a calculated one from the Alexandria database"}, "ground_state": {"method": "r²SCAN+U", "program": "dft", "energy_above_hull_meV_per_atom": 0}, "notes_on_the_results": {"notes": ["By their coarse meshes of k-points, the list's energies can be several meV off.", "Spins are opposed in 2/3 of the Np–Np pairs at 6.00 Å and in none at 7.38 Å. The spins form alternating (100) layers, 5.2 Å apart. With its spins parallel, the net moment is 1.00 μB per formula unit, which counts the spin outside the spheres too.", "This is the lowest state found from five collinear starts. The list's distances and energies, per Np, are from rougher runs with fewer k-points, on the structure relaxed from parallel spins. With the full k-points, and relaxed only where that promised a gain, this state lies 2.0 meV per Np below parallel spins. Relaxing this order promised next to no gain, so its structure is the one to which the parallel start relaxed. The list leaves out the state without moments, which lies at +910.", "The electrons with a U may settle in several states, and this is the lowest that a search found in this cell."]}}